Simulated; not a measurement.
{"formula": "Zn2TaN3", "space_group": "Cmc2_1", "property": "point defect", "of": {"defect": "Zn on N's site", "site": ["N", "4a", 0, 0.3462, 0.8588]}, "method": {"name": "HSE06 supercell at one k-point, with the atoms held where r²SCAN left them after a search in PBEsol, and corrected for its size", "program": "VASP 6.6.1, with our DFT code for the band gap and the permittivities, and pydefect 0.10.1 for the correction", "known_error": "This sort of defect wasn't checked systematically, but donors' levels deeper than 0.1 eV were 0.3 eV from measured ones on average, and anion vacancies' 0.5 eV."}, "notes": ["The remaining notes are on the crystal's structure and ground state.", "The gap in r²SCAN is typically 20 to 30% too narrow, by our tests."], "caution": "Some of these results are doubtful; see the notes after them.", "structure": {"cell": {"a": 9.798, "b": 5.733, "c": 5.376}, "sites": [["Zn", "8b", 0.1721, 0.1616, 0], ["Ta", "4a", 0, 0.3298, 0.4902], ["N", "4a", 0, 0.3462, 0.8588], ["N", "8b", 0.1596, 0.1699, 0.3776]], "relaxed_in": "r²SCAN", "starting_structure": "a calculated one from the Materials Project"}, "values": {"host_band_gap_eV": 3.5, "stable_charges": [3, 2, 1, 0, -1, -2], "further_charges_may_be_stable": true, "transition_levels": [{"charges": "+3/+2", "above_valence_band_eV": 1.53, "below_conduction_band_eV": 1.96}, {"charges": "+2/+1", "above_valence_band_eV": 1.86, "below_conduction_band_eV": 1.64}, {"charges": "+1/0", "above_valence_band_eV": 2.5, "below_conduction_band_eV": 0.99}, {"charges": "0/-1", "above_valence_band_eV": 2.61, "below_conduction_band_eV": 0.88}, {"charges": "-1/-2", "above_valence_band_eV": 3.43, "below_conduction_band_eV": 0.06}]}, "ground_state": {"method": "r²SCAN", "program": "our DFT code", "energy_above_hull_meV_per_atom": 0, "magnetic_order": "none"}, "notes_on_the_results": {"notes": ["Charges from +3 to −3 were calculated, in a supercell of 72 atoms whose images lie 9.8 Å apart. There, at one mean-value k-point, away from Γ, VASP relaxed 19 defect structures with PBEsol, and then, with r²SCAN, the best at each charge that the defect held. A relaxation stops, often at its first step in the second functional, once it is predicted to gain under 4 meV more in the first or 8 meV in the second, and that gain is counted. One that runs out of steps may have up to 50 meV left. The size correction (after Kumagai and Oba) uses a static permittivity of 11.3 to 12.6 by axis. Of two sites it is on the one that is lowest at a charge of −3, by 0.27 eV in PBEsol. Its other charges were started only there, and on another site its levels may differ.", "VASP then ran HSE06 on seven of the defect's structures and on the perfect cell, with the atoms held. Those are the states that were stable in r²SCAN or might become so, and the hybrid hasn't tested any other charge. The valence-band top is the perfect cell's highest level, moved by r²SCAN's step from its k-point to the true top, and the gap of 3.5 eV is HSE06's by our DFT code. These values leave out spin–orbit coupling, which narrows the ground state's gap by 0.04 eV.", "As the Fermi level rises through the gap, the defect's charge seems to go from +3 to +2, then +1, then 0, then −1, then −2. (+3/+2) lies 1.53 eV above the valence-band top and 1.96 eV below the conduction-band bottom. (+2/+1) lies 1.86 eV above the valence-band top and 1.64 eV below the conduction-band bottom. (+1/0) lies 2.50 eV above the valence-band top and 0.99 eV below the conduction-band bottom. (0/−1) lies 2.61 eV above the valence-band top and 0.88 eV below the conduction-band bottom. (−1/−2) lies 3.43 eV above the valence-band top and 0.06 eV below the conduction-band bottom.", "Counting from the valence-band top, the study from r²SCAN's energies, in the same gap, has (+3/+2) at 1.55 eV; (+2/+1) at 1.78 eV; (+1/0) at 2.36 eV; (0/−1) at 2.56 eV; (−1/−2) at 3.28 eV.", "At a charge of −2, with one unpaired electron and 42% of the atoms' spin on three Zn, it has 2 Zn at 2.32 Å and 3 Ta at 2.37 to 2.88 Å, where N had 2 Ta at 1.99 Å and 2 Zn at 2.13 Å. At a charge of −1, it has 2 Zn at 2.39 Å and 3 Ta at 2.44 to 3.00 Å, where N had 2 Ta at 1.99 Å and 2 Zn at 2.13 Å. At a charge of 0, with one unpaired electron and 50% of the atoms' spin on one Zn and two Ta, it has 2 Zn at 2.46 Å and 3 Ta at 2.47 to 3.13 Å, where N had 2 Ta at 1.99 Å and 2 Zn at 2.13 Å, and one Ta atom has moved 0.7 Å away from the defect's site. At a charge of +1, it has 2 Zn at 2.36 Å, 2 N at 2.40 to 2.44 Å and 3 Ta at 2.62 to 2.97 Å, where N had 2 Ta at 1.99 Å and 2 Zn at 2.13 Å, and lies 1.0 Å off the site. At a charge of +2, with one unpaired electron and 62% of the atoms' spin on two Ta, it has 2 N at 2.10 Å and 1 Zn at 2.39 Å, where N had 2 Ta at 1.99 Å and 2 Zn at 2.13 Å (of which 1 Zn is now 3.60 Å away and 2 Ta are now 2.64 to 2.69 Å away), and lies 1.4 Å off the site, and one Ta atom has moved 1.0 Å away from the defect's site.", "At a charge of −2, HSE06 leaves a force of 0.7 eV/Å, net of any in the perfect cell, on an atom, so that state might gain up to some tenths of an eV by relaxing.", "That near the conduction-band bottom, and at so high a charge, (−1/−2) may not lie in the gap at all, given the error of the correction for the cell's size.", "No charge more positive than +3 was calculated, though it may reach one, so a level may be missing. Only the nearest neighbours are listed, so longer bonds may be left out.", "The study in r²SCAN has these doubts, which the hybrid hasn't tested. A separate search, for the crystal's doping limits, found this defect lower, with a formation energy at the valence-band top of −1.24 eV at a charge of +3, 0.64 eV at +2, 2.70 eV at +1 and 8.00 eV at −1, though perhaps on another site. So a stable charge or a level may be missing or wrong here.", "The charge 0 is stable by only 0.05 eV, which is within this method's error, so it may not be stable at all. HSE06 often makes so wide a gap too narrow, by a few tenths of an eV or, in the widest, by over 2 eV, so levels may lie further from one edge or both than is given, and one just inside the true gap may be missed."]}, "run_times": {"this_property": ["Our DFT code, r²SCAN single point (12 atoms, 72 k-points): 10 s on 4 vCPUs (AMD EPYC).", "Our DFT code, HSE06 single point with band energies (12 atoms, 64 k-points, bands at 2 k-points): 38 s on 16 vCPUs (AMD EPYC).", "Our DFT code, r²SCAN single point with band energies (12 atoms, 126 k-points, bands at 4 k-points): 13 s on 4 vCPUs (AMD EPYC).", "Our DFT code, r²SCAN DFPT Γ-point phonons, permittivity and Born charges with their ground state (12 atoms, 90 k-points, further k-points of its own for the field's response): 39 s on 16 vCPUs (Intel Xeon).", "pydefect, finite-size charge corrections, 28 runs: 2 to 3 s each on 4 vCPUs (AMD EPYC), summing to 61 s.", "Its runs, timed or not, include those on the perfect crystal, and the semilocal search for the defect's structures."]}}